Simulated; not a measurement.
{"formula": "Cs2MoC2O4S5", "space_group": "Pna2_1", "property": "orbital make-up of the electronic states", "method": {"name": "r²SCAN, with Löwdin's projections of the states", "program": "our DFT code", "known_error": "In our tests on 61 crystals, our DFT code and VASP agreed within 0.05 eV on a centre and 1 point on a share nine times in ten, but another choice of orbitals often changes a share by 10 to 60% of itself, and typically moves a centre by 0.1 eV, or by 0.3 for an early metal's d and 0.7 for a metal's p."}, "notes": ["Our DFT code projects the states on free atoms' orbitals, made orthogonal by Löwdin's method, and our own script averages over energy, so counts and shares are approximate.", "A shell's centre is the mean energy of the middle 80% of its filled states, over all its element's atoms, and its marks are the means around their 10% and 90% points. Its count includes its share of the bonds, so a formally empty shell has one too.", "Energies are from the valence-band top, and states are counted down to −12 eV, or −17 for Cs 5p. A shell may have gaps between its marks, so its centre is a mean and needn't be a level. Weight in a distant band can pull a mark far out, and the centre too.", "The shares of the highest filled and the lowest empty state are means over any states that are degenerate with them. Those within 0.3 eV can differ, since a flatter band nearby can outweigh that state.", "The rest of the states lies in shells that aren't named, such as most elements' outer s, or in no orbital, as between the atoms. Most metals' empty p shells aren't projected on, so their neighbours' counts and shares take in part of that weight.", "The empty d shell of Cs isn't projected on, so the other atoms' shares take in part of that weight.", "These states are calculated without spin–orbit coupling, which would split Cs 5p.", "The remaining notes are on the crystal's structure and ground state.", "The gap in r²SCAN is typically 20 to 30% too narrow, by our tests."], "caution": "Some of these results are doubtful; see the notes after them.", "values": {"filled_shells": {"Cs 5p": {"electrons_per_atom": 6.0, "centre_eV": -7.85, "lower_mark_eV": -8.2, "upper_mark_eV": -7.0}, "Mo 4d": {"electrons_per_atom": 4.2, "centre_eV": -4.43, "lower_mark_eV": -7.7, "upper_mark_eV": -2.2}, "C 2p": {"electrons_per_atom": 1.9, "centre_eV": -7.22, "lower_mark_eV": -11.5, "upper_mark_eV": -3.5}, "O 2p": {"electrons_per_atom": 4.6, "centre_eV": -4.57, "lower_mark_eV": -8.0, "upper_mark_eV": -1.7}, "S 3p": {"electrons_per_atom": 4.2, "centre_eV": -2.99, "lower_mark_eV": -5.8, "upper_mark_eV": -0.4}}, "shares_within_0.3_eV_of_the_valence_band_top_percent": {"S 3p": 95, "O 2p": 2, "Mo 4d": 1, "the rest": 2}, "shares_within_0.3_eV_of_the_conduction_band_bottom_percent": {"Mo 4d": 50, "O 2p": 23, "S 3p": 17, "C 2p": 5, "the rest": 6}, "shares_of_the_highest_filled_state_percent": {"S 3p": 95, "O 2p": 2, "Mo 4d": 1, "the rest": 2}, "shares_of_the_lowest_empty_state_percent": {"Mo 4d": 53, "O 2p": 24, "S 3p": 11, "C 2p": 4, "the rest": 8}}, "structure": {"cell": {"a": 11.925, "b": 11.595, "c": 9.294}, "sites": [["Cs", "4a", 0.0339, 0.208, 0], ["Cs", "4a", 0.1752, 0.4807, 0.3583], ["Mo", "4a", 0.1648, 0.1004, 0.4741], ["C", "4a", 0.1213, 0.5912, 0.745], ["C", "4a", 0.2119, 0.6789, 0.6956], ["O", "4a", 0.038, 0.5758, 0.6698], ["O", "4a", 0.156, 0.9941, 0.5979], ["O", "4a", 0.2096, 0.7091, 0.5683], ["O", "4a", 0.2187, 0.2133, 0.2906], ["S", "4a", 0.0167, 0.9025, 0.8675], ["S", "4a", 0.1002, 0.2637, 0.6062], ["S", "4a", 0.0961, 0.9888, 0.2693], ["S", "4a", 0.1459, 0.5203, 0.9045], ["S", "4a", 0.2287, 0.7396, 0.1146]], "relaxed_in": "r²SCAN", "starting_structure": "a calculated one from the Open Quantum Materials Database"}, "ground_state": {"method": "r²SCAN", "program": "our DFT code", "energy_above_hull_meV_per_atom": 110, "magnetic_order": "none"}, "notes_on_the_results": {"notes": ["What a shell has below the lowest energy that is counted, as in the 2s bands of N, O and F, is left out, so its count can be short. That limit may run through a band here, so the marks and centres of C 2p may depend on it.", "The highest energy at which Cs 5p holds most of the states is −7.64 eV, and the next band begins 0.15 eV above that."]}, "run_times": {"this_property": ["Our DFT code, r²SCAN single point with density of states (56 atoms, 3×3×3 k-mesh, 150-point k-mesh for the density of states): 6.8 min on 16 vCPUs (AMD EPYC)."]}}